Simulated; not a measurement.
{"formula": "LaMg4Zn8", "space_group": "I4/mmm", "property": "electric field gradients and quadrupole couplings", "method": {"name": "r²SCAN", "program": "dft", "known_error": "In our tests on 74 crystals, 83 quadrupole couplings of various elements lay typically 10% from the measured ones, and within 25% four times in five, though small ones can be far off."}, "notes": ["The gradients are for atoms at rest. Vzz is the tensor's principal value of largest size. A coupling is the size of eQVzz/h, for the isotope's tabulated quadrupole moment Q (Stone, IAEA, INDC(NDS)-0833, 2021). A site's number counts its element's sites in the structure's order."], "caution": "Some of these results are doubtful; see the notes after them.", "values": {"sites": {"La": {"Vzz_1e21_V_per_m2": -4.29, "asymmetry": 0.0, "Vzz_axis": "along c", "isotope": "139La", "quadrupole_coupling_size_MHz": 21.4, "highest_NQR_line_MHz": 4.58}, "Mg": {"Vzz_1e21_V_per_m2": -0.17, "asymmetry": 0.13, "isotope": "25Mg", "quadrupole_coupling_size_MHz": 0.833, "highest_NQR_line_MHz": 0.249}, "Zn1": {"Vzz_1e21_V_per_m2": -2.4, "asymmetry": 0.65, "isotope": "67Zn", "quadrupole_coupling_size_MHz": 7.08, "highest_NQR_line_MHz": 1.99}, "Zn2": {"Vzz_1e21_V_per_m2": -2.05, "asymmetry": 0.69, "isotope": "67Zn", "quadrupole_coupling_size_MHz": 6.06, "highest_NQR_line_MHz": 1.69}}}, "structure": {"cell": {"a": 9.38, "c": 5.187}, "sites": [["La", "2a", 0, 0, 0], ["Mg", "8i", 0.3486, 0, 0], ["Zn", "8f", 0.25, 0.25, 0.25], ["Zn", "8j", 0.2866, 0.5, 0]], "relaxed_in": "r²SCAN", "starting_structure": "a guess, made by putting other elements into another crystal's structure, and relaxing or resizing it with learned potentials"}, "ground_state": {"method": "r²SCAN", "program": "dft", "energy_above_hull_meV_per_atom": 0, "magnetic_order": "none"}, "notes_on_the_results": {"notes": ["At Mg, Zn1 and Zn2, a coarser mesh of k-points may change the gradient by up to a quarter, or by 0.04 × 10²¹ V/m² where it is small."]}, "run_times": {"this_property": ["r²SCAN single point with electric field gradients (13 atoms, 864 k-points): 14 s on 16 vCPUs (AMD EPYC).", "r²SCAN single point with electric field gradients (13 atoms, 384 k-points): 30 s on 4 vCPUs (AMD EPYC).", "Together these used 5.7 vCPU-minutes."]}}